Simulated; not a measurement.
{"formula": "YPd14Bi", "space_group": "P4/mmm", "property": "orbital make-up of the electronic states", "method": {"name": "r²SCAN, with Löwdin's projections of the states", "program": "our DFT code", "known_error": "In our tests on 61 crystals, our DFT code and VASP agreed within 0.05 eV on a centre and 1 point on a share nine times in ten, but another choice of orbitals often changes a share by 10 to 60% of itself, and typically moves a centre by 0.1 eV, or by 0.3 for an early metal's d and 0.7 for a metal's p."}, "notes": ["Our DFT code projects the states on free atoms' orbitals, made orthogonal by Löwdin's method, and our own script averages over energy, so counts and shares are approximate.", "A shell's centre is the mean energy of the middle 80% of its filled states, over all its element's atoms, and its marks are the means around their 10% and 90% points. Its count includes its share of the bonds, so a formally empty shell has one too.", "Energies are from the Fermi level, and states are counted down to −12 eV, or −17 for Y 4d, Bi 6s and Bi 6p. A shell may have gaps between its marks, so its centre is a mean and needn't be a level. Weight in a distant band can pull a mark far out, and the centre too.", "Densities of states are of both spins, and are converged to about 5%, except beside narrow peaks and in dips. Those at the Fermi level are averaged over about 0.1 eV, so beside a steep edge they take in its tail.", "The rest of the states lies in shells that aren't named, such as most elements' outer s, or in no orbital, as between the atoms. Most metals' empty p shells aren't projected on, so their neighbours' counts and shares take in part of that weight.", "The d shell of Y is wide enough to take in part of the neighbours' states, so its weight in the filled states and at the Fermi level can be too high.", "These states are calculated without spin–orbit coupling, which would split Bi 6p."], "values": {"filled_shells": {"Y 4d": {"electrons_per_atom": 1.9, "centre_eV": -3.04, "lower_mark_eV": -4.8, "upper_mark_eV": -0.9}, "Pd 4d": {"electrons_per_atom": 9.3, "centre_eV": -2.44, "lower_mark_eV": -4.3, "upper_mark_eV": -0.5}, "Bi 6s": {"electrons_per_atom": 1.7, "centre_eV": -11.55, "lower_mark_eV": -12.3, "upper_mark_eV": -3.7}, "Bi 6p": {"electrons_per_atom": 2.9, "centre_eV": -4.54, "lower_mark_eV": -5.9, "upper_mark_eV": -1.4}}, "states_at_the_fermi_level_per_eV_per_atom": 1.03, "mean_states_per_eV_per_atom_in_ranges_from_the_fermi_level": {"−1.5 to 0 eV": 1.68, "−0.3 to 0 eV": 1.55, "0 to 0.3 eV": 0.59, "0 to 1.5 eV": 0.36}, "shares_at_the_fermi_level_percent": {"Pd 4d": 88, "Bi 6p": 2, "Y 4d": 1, "Bi 6s": 1, "the rest": 8}, "states_at_the_fermi_level_per_eV_per_atom_of_its_element": {"Y 4d": 0.18, "Pd 4d": 1.04, "Bi 6s": 0.1, "Bi 6p": 0.4}}, "structure": {"cell": {"a": 5.687, "c": 7.926}, "sites": [["Y", "1a", 0, 0, 0], ["Pd", "1b", 0, 0, 0.5], ["Pd", "1d", 0.5, 0.5, 0.5], ["Pd", "2e", 0, 0.5, 0.5], ["Pd", "2f", 0, 0.5, 0], ["Pd", "8r", 0.2498, 0.2498, 0.2583], ["Bi", "1c", 0.5, 0.5, 0]], "relaxed_in": "r²SCAN", "starting_structure": "a calculated one from the Alexandria database"}, "ground_state": {"method": "r²SCAN", "program": "our DFT code", "energy_above_hull_meV_per_atom": 27, "magnetic_order": "none"}, "notes_on_the_results": {"notes": ["Within 1.5 eV of the Fermi level the density of states, per eV and atom and averaged over about 0.1 eV, is highest (2.23) at −1.40 eV. Within 1.5 eV of the Fermi level it is lowest (0.23) at +1.40 eV."]}, "run_times": {"this_property": ["Our DFT code, r²SCAN single point with density of states (16 atoms, 180 k-points, 1,296-point k-mesh for the density of states): 77 s on 16 vCPUs (Intel Xeon)."]}}